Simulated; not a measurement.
{"material": "amorphous Al₆₇La₂₆Si₇ oxide", "family": "silicate glasses and oxynitrides", "design": {"base": "Al", "second": "Si", "second_percent": 7, "third": "La", "third_percent": 26, "fourth": null, "fourth_percent": 0, "nitrogen": 0}, "nominal_atomic_percent": {"Al": 26.43, "La": 10.26, "O": 60.55, "Si": 2.76}, "method": "One cell of this glass, which learned potentials quenched from the melt and DFT then relaxed. One cell's values scatter about the glass's. Springs kept the hot anions from pairing. So fast a quench leaves more disorder than a real glass has, and the composition may really crystallise or unmix. VASP then calculated the cells in r²SCAN+rVV10 at one k-point, without spin. A cell counts as relaxed if no force is over 0.15 eV/Å. A learned potential proposes how the ions follow a strain or a field, and directions in which it slides are pinned. That can leave one cell's modulus a fifth too high. The moduli are Voigt's averages, an upper bound. Neighbours are counted within 1.32 times the cation's usual distance to its three nearest anions, and their means are over the cations. The mean bond length averages each kind of bond's median. The formation energy is from the elements' crystals and molecules, whose runs had their own cutoff and k-meshes, with no correction. The electrons' responses are plain r²SCAN's. The spectrum is of independent electrons on a finer mesh, with the empty bands raised by HSE06's shift. Tauc's line is fitted where α is 30,000 to 200,000 per cm, and no gap is given where it ends well below the cells' lowest transitions. The index is at 633 nm, from ε∞ in a finite field, with that spectrum's dispersion.", "check_against_measurements": {"summary": "Against measurements on dense films and bulk glasses of oxides and oxynitrides, this method's mean error, and its root-mean-square error in a change, were: density 1% low and 5% (45 cases); Young's modulus 18% low and 21% (29 cases); index 1% high and 3% (34 cases); dielectric constant κ 3% low and 37% (76 cases); Tauc gap 13% low and 23% (31 cases, and 1 with no value). Over amorphous materials of all sorts, they were 1% high and 2% for 50 bond lengths, and 1% high and 13% for 53 coordination numbers. No formation energy or thermal conductivity was compared.", "properties": {"density": {"bar": "met", "least_change_taken_as_resolved": "12%"}, "Young's modulus": {"bar": "missed, with an error in a change of 21% (23% among films), against a bar of 11% and 64% for predicting no change", "least_change_taken_as_resolved": "26%"}, "refractive index": {"bar": "missed, with an error in a change of 4.1% among films, against a bar of 3.5% and 19% for predicting no change", "least_change_taken_as_resolved": "7%"}, "dielectric constant κ": {"bar": "missed, with an error in a change of 37% (45% among films), against a bar of 15% and 90% for predicting no change", "least_change_taken_as_resolved": "45%"}, "Tauc gap": {"bar": "missed, with an error in a change of 23%, against a bar of 9% and 39% for predicting no change", "least_change_taken_as_resolved": "26%"}, "mean bond length": {"bar": "missed, with an error in a change of 2.7% among films, against a bar of 2% and 22% for predicting no change", "least_change_taken_as_resolved": "4%"}, "mean coordination number": {"bar": "missed, with an error in a change of 13% (15% among films), against a bar of 10% and 69% for predicting no change", "least_change_taken_as_resolved": "17%"}}}, "atoms_in_the_cell": {"Al": 26, "La": 10, "O": 60, "Si": 3}, "density_g_per_cm3": 4.115, "youngs_modulus_gpa": 100.218, "mean_coordination": 4.974, "mean_bond_length_angstrom": 2.039, "formation_energy_ev_per_atom": -3.379, "static_dielectric_constant": 11.34, "refractive_index": 1.773, "tauc_gap_ev": 6.37, "bulk_modulus_gpa": 77.552, "shear_modulus_gpa": 39.007, "electronic_dielectric_constant": 3.089, "hse06_gap_between_levels_at_gamma_ev": 5.46, "failures": [], "structure_from_the_learned_potential": {"cubic_cell_side_angstrom": 10.813, "positions_angstrom": {"Al": [[6.229, 5.741, 3.546], [3.633, 5.708, 2.359], [0.221, 2.788, 0.413], [3.031, 8.538, 3.319], [5.548, 6.988, 8.027], [10.17, 1.24, 5.756], [4.242, 2.439, 7.557], [2.52, 2.611, 1.853], [8.129, 1.63, 0.46], [3.76, 5.243, 10.119], [2.669, 8.404, 7.669], [0.248, 5.869, 3.612], [5.048, 2.582, 10.598], [1.568, 3.262, 8.45], [0.166, 8.383, 2.173], [8.252, 10.088, 6.224], [6.061, 4.436, 6.228], [4.175, 3.008, 4.047], [0.342, 8.929, 5.083], [1.165, 5.644, 0.678], [0.274, 6.503, 8.431], [6.788, 4.312, 0.608], [7.96, 9.392, 2.073], [9.497, 0.575, 8.665], [7.213, 2.068, 4.898], [5.871, 8.88, 4.548]], "La": [[8.467, 6.958, 5.869], [5.879, 10.483, 8.24], [2.894, 0.231, 5.758], [8.506, 7.131, 9.995], [5.141, 8.076, 0.378], [2.8, 0.3, 9.854], [8.862, 3.68, 8.288], [3.114, 5.819, 5.982], [10.216, 0.829, 2.76], [4.919, 0.328, 2.26]], "O": [[10.048, 1.654, 7.398], [10.639, 7.166, 4.666], [3.627, 9.135, 1.792], [6.607, 8.098, 8.9], [9.549, 9.196, 2.81], [0.57, 6.651, 2.039], [3.059, 6.797, 3.631], [0.329, 0.015, 4.989], [0.05, 8.82, 0.488], [7.218, 3.103, 6.351], [1.971, 8.825, 9.426], [5.117, 4.327, 10.801], [2.922, 6.017, 0.723], [6.411, 7.237, 4.441], [1.811, 6.752, 7.697], [2.544, 1.871, 7.944], [9.532, 9.016, 5.883], [7.734, 5.066, 4.565], [10.34, 8.134, 8.786], [8.402, 1.606, 9.569], [1.271, 3.956, 1.217], [6.604, 5.869, 7.124], [5.266, 6.256, 2.134], [4.177, 9.44, 4.379], [8.456, 0.779, 5.294], [0.084, 10.655, 9.44], [8.341, 2.635, 3.622], [7.28, 4.72, 2.244], [3.71, 1.95, 0.672], [0.197, 5.911, 10.092], [0.118, 2.544, 4.855], [0.192, 2.955, 9.5], [9.475, 2.528, 1.119], [5.036, 1.907, 9.04], [6.594, 9.674, 3.14], [2.693, 4.193, 9.348], [4.992, 10.344, 10.548], [5.684, 2.003, 4.01], [6.683, 9.394, 6.014], [5.161, 4.644, 4.623], [1.035, 4.003, 6.928], [9.856, 4.772, 3.055], [1.349, 4.857, 4.495], [8.208, 0.197, 1.415], [4.578, 6.569, 9.426], [7.516, 8.157, 0.932], [4.229, 7.578, 7.009], [7.849, 4.872, 10.173], [3.52, 3.97, 2.647], [2.842, 3.002, 5.34], [4.862, 1.167, 6.52], [3.158, 1.575, 3.247], [9.595, 5.84, 7.724], [1.773, 8.912, 6.17], [1.149, 1.475, 1.238], [6.599, 2.481, 0.675], [1.313, 9.031, 3.375], [3.551, 10.005, 7.883], [4.581, 4.101, 7.141], [8.303, 10.364, 7.933]], "Si": [[8.422, 4.211, 3.342], [1.282, 3.515, 5.39], [0.406, 9.088, 9.755]]}}, "structure_relaxed_by_dft": {"cubic_cell_side_angstrom": 10.815, "positions_angstrom": {"Al": [[6.231, 5.736, 3.545], [3.641, 5.702, 2.349], [0.211, 2.798, 0.419], [3.032, 8.54, 3.32], [5.551, 6.989, 8.018], [10.17, 1.249, 5.755], [4.239, 2.444, 7.554], [2.516, 2.613, 1.862], [8.122, 1.643, 0.472], [3.749, 5.241, 10.106], [2.678, 8.408, 7.67], [0.263, 5.875, 3.614], [5.034, 2.582, 10.606], [1.549, 3.254, 8.443], [0.174, 8.387, 2.177], [8.259, 10.082, 6.234], [6.077, 4.439, 6.216], [4.178, 3.007, 4.047], [0.348, 8.935, 5.097], [1.164, 5.65, 0.678], [0.272, 6.5, 8.436], [6.759, 4.325, 0.627], [7.957, 9.396, 2.071], [9.509, 0.599, 8.67], [7.214, 2.05, 4.908], [5.877, 8.882, 4.553]], "La": [[8.485, 6.955, 5.859], [5.906, 10.507, 8.265], [2.91, 0.23, 5.753], [8.49, 7.135, 9.99], [5.13, 8.076, 0.37], [2.803, 0.303, 9.844], [8.822, 3.689, 8.291], [3.115, 5.812, 5.989], [10.223, 0.821, 2.76], [4.922, 0.329, 2.255]], "O": [[10.049, 1.675, 7.395], [10.669, 7.173, 4.673], [3.631, 9.134, 1.791], [6.603, 8.102, 8.894], [9.546, 9.187, 2.803], [0.585, 6.657, 2.043], [3.078, 6.797, 3.624], [0.321, 0.011, 4.994], [0.067, 8.842, 0.497], [7.225, 3.093, 6.362], [1.972, 8.83, 9.418], [5.098, 4.326, 10.797], [2.924, 6.012, 0.715], [6.422, 7.239, 4.422], [1.807, 6.764, 7.697], [2.538, 1.867, 7.934], [9.536, 9.007, 5.889], [7.719, 5.049, 4.585], [10.337, 8.13, 8.797], [8.393, 1.607, 9.58], [1.27, 3.962, 1.224], [6.612, 5.871, 7.124], [5.283, 6.228, 2.108], [4.182, 9.435, 4.379], [8.459, 0.766, 5.301], [0.087, 10.663, 9.44], [8.36, 2.626, 3.649], [7.281, 4.703, 2.261], [3.695, 1.948, 0.672], [0.193, 5.92, 10.099], [0.132, 2.536, 4.839], [0.185, 2.949, 9.507], [9.467, 2.542, 1.127], [5.017, 1.908, 9.045], [6.596, 9.684, 3.145], [2.682, 4.19, 9.332], [5.007, 10.36, 10.563], [5.689, 2.012, 4.01], [6.689, 9.388, 6.023], [5.157, 4.645, 4.62], [1.042, 4.002, 6.918], [9.851, 4.799, 3.07], [1.362, 4.851, 4.481], [8.201, 0.196, 1.408], [4.571, 6.566, 9.411], [7.498, 8.169, 0.922], [4.233, 7.576, 7.0], [7.827, 4.881, 10.189], [3.522, 3.966, 2.647], [2.857, 3.002, 5.345], [4.876, 1.168, 6.526], [3.162, 1.572, 3.251], [9.598, 5.831, 7.722], [1.782, 8.935, 6.182], [1.138, 1.484, 1.25], [6.585, 2.485, 0.678], [1.316, 9.038, 3.384], [3.579, 9.998, 7.899], [4.598, 4.101, 7.136], [8.318, 10.38, 7.938]], "Si": [[8.427, 4.204, 3.358], [1.293, 3.511, 5.379], [0.405, 9.091, 9.758]]}}, "run_times": ["melt and quench on the learned potential PET-MAD-S 1.6 (with VASP's single points, to correct its pressure), 6 runs (99 to 101 atoms): 3,152 to 4,025 s each on 4 vCPUs (Intel Xeon).", "r²SCAN+rVV10 relaxation in VASP, 6 runs (99 to 101 atoms): 250 to 1,156 s each on 16 vCPUs (AMD EPYC, Intel Xeon).", "r²SCAN response to a field in VASP, 4 runs (99 to 101 atoms): 849 to 3,050 s each on 16 vCPUs (AMD EPYC, Intel Xeon).", "r²SCAN+rVV10 force constants in VASP, 4 runs (99 to 101 atoms): 585 to 1,268 s each on 16 vCPUs (AMD EPYC, Intel Xeon).", "r²SCAN+rVV10 elastic constants in VASP, 6 runs (99 to 101 atoms): 713 to 2,138 s each on 16 vCPUs (AMD EPYC, Intel Xeon).", "HSE06 levels in VASP, 4 runs (99 to 101 atoms): 231 to 324 s each on 16 vCPUs (AMD EPYC).", "r²SCAN optical spectrum in VASP, 4 runs (99 to 101 atoms): 613 to 938 s each on 16 vCPUs (AMD EPYC, Intel Xeon)."]}